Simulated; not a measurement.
{"property": "adsorption energy", "adsorbate": "SiH2Cl2", "adsorbate_name": "dichlorosilane", "adsorbate_formula": "H2Cl2Si", "surface": "bare Re(0001)", "series": ["Adsorption of the chlorosilanes on bare Re(0001), changing the number of Cl", "Adsorption of SiH2Cl2 on the close-packed faces of bare metals, changing the metal"], "definition": "The energy of the slab with one adsorbate, less those of the relaxed clean slab and the free adsorbate, so that a negative one means binding. It has no zero-point, thermal or spin–orbit term.", "method": "Plane-wave PAW DFT, with a dipole correction and Gaussian smearing of 0.2 eV, extrapolated to none. r²SCAN+rVV10 relaxed the slabs at a cutoff of 570 eV with a shifted 2×2 mesh, and their energies are single points with a Γ-centred 3×3 mesh. rev-vdW-DF2 and vdW-DF2 each relaxed the lowest structure and its references again, with no search of its own (so a looser form may be lower in it) and with the slab scaled to its own lattice, at 510 eV (570 for vdW-DF2). The free adsorbate is in a box, at Γ with 0.01 eV of smearing. The DFT code's cutoffs are the middle of a smooth edge, and its single points have its search for lower electronic states. The slab's runs have no spin.", "slab": "The slab was cut from the bulk crystal, with 4 atomic layers. The lowest 2 are held at the bulk's places. Its cell has 64 Re, and one adsorbate on one side, which is 0.95 per nm².", "search": "The learned potential PET-MAD with D3 and another learned potential proposed poses from 208 starts and 48 further moves. DFT took a few steps in 16 trials, and went on to relax 4. The search was for the whole molecule, and didn't look for its reactions, whose products may lie much lower. Starts were put in contact, so a barrier may lie between the gas and a structure here.", "known_errors": "Against 16 measured energies of NH₃ and small organic molecules on Cu, Ag, Au and Pt, r²SCAN+rVV10 failed our check. It missed them by 0.22 eV on average (31% of their mean), always binding too strongly, and changes between like cases by 0.22 eV (42%). The other methods' errors in the energies were 11% in rev-vdW-DF2, 34% in vdW-DF2 and 55% in RPBE (4 cases). None of those adsorbates had Cl or Si. Against the RPA on its own structures, on Cu, Ru, Mo and TiN, r²SCAN+rVV10 bound molecules more strongly by 0.42 eV on average (44%, in 38 cases), and atoms and radicals by 0.45 eV (12%, in 17). rev-vdW-DF2 did so by 21% and 13%. In 70 random cases, two searches that were at least as thorough as this one differed by over 0.05 eV in five (by up to 1.2 eV, or about 50%), and in a sixth only one of them found a minimum with the molecule whole. So a lower structure is missed in a few per cent or more. In 25 cases, 1.3 to 2 times the area moved the energy by 0.02 eV on average (1%), and 0.19 at most. On ten metallic faces two more held layers moved CO's and O's energies by 0.06 eV on average (2%), and by 0.13 at most.", "doubts": ["Some of these results are doubtful; see the notes after them."], "adsorption_energy_eV": {"r²SCAN+rVV10": -3.01, "rev-vdW-DF2": -2.6, "vdW-DF2": -1.32}, "agreement": "The 3 functionals agree on the sign. They span 1.69 eV, or 56% of r²SCAN+rVV10's value.", "lower_product_from_another_start": {"about": "So in r²SCAN+rVV10 the whole adsorbate is at best metastable. The barrier to this wasn't calculated and may be high, and other products may lie lower.", "binding": "It is split into ClH2Si (bonded to the surface's Re) and Cl (bonded to the surface's Re). Within the adsorbate 1 Si–Cl bond opened.", "energy_from_the_same_zero_eV": {"r²SCAN+rVV10": -3.23, "rev-vdW-DF2": -2.8, "vdW-DF2": -1.37}}, "in_r²SCAN+rVV10": {"geometry": {"about": "A bond here is a distance within 0.4 Å of the sum of two covalent radii, or 0.3 Å with H.", "binding": "Its Si is bonded to 3 Re of the surface; 2 of its H are each bonded to 1 Re of the surface; 1 of its Cl is bonded to 1 Re of the surface.", "bonds_to_the_surface": {"adsorbate Si (which had bonds to 2 Cl and 2 H) to surface Re": {"ang": [2.43, 2.43, 2.96], "bond_index_ICOBI": [0.44, 0.44, 0.12]}, "adsorbate H (which had bonds to 1 Si) to surface Re": {"ang": [1.77, 1.77], "bond_index_ICOBI": [0.31, 0.31]}, "adsorbate Cl (which had bonds to 1 Si) to surface Re": {"ang": [2.66], "bond_index_ICOBI": [0.22]}}, "height_of_its_lowest_Si_over_the_outermost_Re_ang": 2.01, "its_most_changed_bonds_free_and_adsorbed_ang": {"Si–H": [[1.473, 1.754], [1.473, 1.751]], "Si–Cl": [[2.04, 2.16], [2.04, 2.054]]}, "largest_move_in_the_slab_but_for_H_ang": {"Re": 0.1}, "shortest_distance_to_its_periodic_images_ang": 7.53}, "parts_of_the_energy_eV": {"straining_the_slab": 0.18, "straining_the_adsorbate": 2.26, "joining_the_two_in_those_shapes": -5.45}, "rVV10's_term_within_the_whole_eV": -0.49, "bader_charges_e": {"net_on_the_adsorbate's_atoms": -0.43, "at_its_closest_bonds_before_and_after": {"adsorbate H (which had bonds to 1 Si)": [-0.68, -0.47], "adsorbate Cl (which had bonds to 1 Si)": [-0.78, -0.72], "adsorbate Si (which had bonds to 2 Cl and 2 H)": [2.91, 2.0], "surface Re": [-0.08, -0.04]}}, "dipole_of_the_free_adsorbate_debye": 1.12, "work_function_clean_and_covered_eV": [5.11, 5.08], "d_band_centre_of_the_clean_site_from_the_fermi_level_eV": {"Re": -0.39}, "vibrations": {"about": "Harmonic and unscaled. The slab is fixed but for atoms bonded to the adsorbate (unless 6.5 or more times as heavy as their partner), so some modes are partly the slab's. The zero-point change is with all of it fixed. The adsorbed list has only modes with over 12% of their kinetic energy on the adsorbate. Modes against the surface are rough, and those under 100 cm⁻¹ aren't listed.", "free_per_cm": [2277, 2264, 956, 874, 713, 596, 584, 522, 186], "adsorbed_per_cm": [1703, 1699, 923, 862, 567, 511, 505, 403, 278, 255, 167, 165, 138, 134], "change_of_zero_point_energy_on_adsorption_eV": -0.05}, "structure": {"about": "In Å, from the slab's nearest atom, with z along the outward normal.", "cell_ang": [[11.006, 0.0, 0.0], [-5.503, 9.532, 0.0], [0.0, 0.0, 28.0]], "adsorbate": ["Si -0.53 -1.35 1.94", "H -1.44 -2.84 1.74", "H 0.30 0.17 1.74", "Cl 1.24 -2.38 2.63", "Cl -1.50 -0.80 3.66"], "nearest_atoms_of_the_slab": ["Re 0.00 0.00 0.00", "Re -1.44 -2.49 0.00", "Re 1.39 -2.46 -0.03", "Re -2.78 -4.84 -0.08", "Re 1.37 2.34 -0.08", "Re -0.02 -4.85 -0.10", "Re 2.75 -0.05 -0.10", "Re -4.16 -2.44 -0.09", "Re -1.40 2.34 -0.09", "Re -2.79 -0.05 -0.09"]}}, "as_the_other_functionals_relaxed_it": {"rev-vdW-DF2": {"lattice_longer_by_percent": 0.5, "bond_from_its_Si_to_Re_ang": 2.44}, "vdW-DF2": {"lattice_longer_by_percent": 3.0, "binding": "Its Si is bonded to 2 Re of the surface; 2 of its H are each bonded to 1 Re of the surface.", "bond_from_its_Si_to_Re_ang": 2.51}}, "orbital_levels_from_the_vacuum_eV": {"about": "An empty level within 1.2 eV of the vacuum is left out.", "r²SCAN+rVV10": {"free_adsorbate": {"highest_filled": -8.08}}}, "notes_on_the_results": {"doubts": ["It counts as whole, but has 2 Si–H bonds stretched by over 18%, and so has gone part of the way to a reaction."]}, "runs_below": "They are those on the slab with its adsorbate, and any that ran out of memory. The references' had like inputs, and are left out with their warnings. The first steps were stopped after six on purpose, which the DFT code can call a failure.", "run_times": ["relaxations with a learned potential, and not DFT (69 atoms): 26 s on one shared H100.", "search for poses with the learned potential PET-MAD-S 1.6.0 and D3 (69 atoms): 562 s on 16 vCPUs (Intel Xeon).", "r²SCAN+rVV10 first steps from several poses in the DFT code, 5 runs (69 atoms): 312 to 1,193 s each on 8 vCPUs (AMD EPYC, Intel Xeon).", "r²SCAN+rVV10 relaxation (69 atoms): 99 s on 8 vCPUs (AMD EPYC).", "r²SCAN+rVV10 forces at displaced structures, for vibrations, in the DFT code (69 atoms): 2,108 s on 8 vCPUs (AMD EPYC).", "run in the DFT code that needed more memory: 624 s on 8 vCPUs (Intel Xeon).", "r²SCAN+rVV10 single point (69 atoms): 608 s on 16 vCPUs (Intel Xeon).", "r²SCAN+rVV10 single point, 2 runs (69 atoms): 734 to 796 s each on 8 vCPUs (Intel Xeon).", "rev-vdW-DF2 relaxation, 2 runs (69 atoms): 193 to 230 s each on 8 vCPUs (Intel Xeon).", "rev-vdW-DF2 single point, 2 runs (69 atoms): 78 to 173 s each on 8 vCPUs (AMD EPYC, Intel Xeon).", "vdW-DF2 relaxation, 2 runs (69 atoms): 185 to 187 s each on 8 vCPUs (AMD EPYC).", "vdW-DF2 single point, 2 runs (69 atoms): 78 to 96 s each on 8 vCPUs (AMD EPYC)."]}